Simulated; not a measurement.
{"formula": "C14H8Ag2N8", "space_group": "P-1", "property": "Seebeck coefficient against doping and temperature", "of": {"carriers": "holes"}, "method": {"name": "Boltzmann equation at a constant relaxation time, on r²SCAN's bands with spin–orbit coupling and without rVV10", "program": "The DFT code and BoltzTraP2 26.3.1", "known_error": "In our only tests with gaps over 1 eV in r²SCAN, on three oxides and TiCoSb, whose gaps reach 2.2 eV, it fell short of all 14 measured coefficients, typically by a third."}, "notes": ["BoltzTraP2 interpolated the bands from 238 k-points that symmetry leaves distinct, and misses further points near the edges by about 1 meV.", "Each mass is that of one parabolic band with as many holes and the same conductivity or Seebeck coefficient.", "While one sign of carrier conducts, the coefficient depends on how the relaxation time changes with energy, and not on its length. The second set of values has scattering in proportion to the density of states, which in doped crystals missed measurements by more, nearly always falling short, and sometimes had the wrong sign.", "The highest power factor is sought among the dopings of 10¹⁷ to 10²¹ per cm³ that give the coefficient the carriers' own sign, and leave the Fermi level within 0.5 eV of the gap.", "Doping only moves the Fermi level in the static crystal's bands, which is crude at 10²¹ per cm³. Phonon drag and polarons are left out, and whether the crystal can be so doped or so heated isn't calculated.", "The remaining notes are on the crystal's structure and ground state.", "The gap in r²SCAN+rVV10 is typically 20 to 30% too narrow, by our tests."], "caution": "Some of these results are doubtful; see the notes after them.", "structure": {"cell": {"a": 5.914, "b": 7.44, "c": 8.014, "alpha": 87.75, "beta": 84.53, "gamma": 80.66}, "sites": [["Ag", "2i", 0.1743, 0.1005, 0.3969], ["C", "2i", 0.0232, 0.4583, 0.9171], ["C", "2i", 0.0976, 0.6197, 0.3455], ["C", "2i", 0.1453, 0.5285, 0.1959], ["C", "2i", 0.2389, 0.3605, 0.8654], ["C", "2i", 0.2744, 0.2762, 0.7126], ["C", "2i", 0.2606, 0.9132, 0.0288], ["C", "2i", 0.3188, 0.8368, 0.7489], ["N", "2i", 0.108, 0.282, 0.609], ["N", "2i", 0.222, 0.9946, 0.153], ["N", "2i", 0.3358, 0.849, 0.6017], ["N", "2i", 0.3098, 0.8015, 0.9075], ["H", "2i", 0.2281, 0.6172, 0.4321], ["H", "2i", 0.3161, 0.4525, 0.1681], ["H", "2i", 0.3797, 0.3458, 0.944], ["H", "2i", 0.4401, 0.199, 0.6706]], "relaxed_in": "r²SCAN+rVV10", "starting_structure": "a measured one from the Crystallography Open Database"}, "values": {"net_doping_per_cm3": [1e+18, 1e+19, 1e+20, 1e+21], "seebeck_coefficient_microvolt_per_K": {"300 K": [702, 504, 307, 119], "600 K": [759, 561, 362, 163], "900 K": [781, 582, 384, 182]}, "seebeck_coefficient_with_scattering_by_density_of_states_microvolt_per_K": {"300 K": [662, 464, 271, 105], "600 K": [740, 542, 345, 151], "900 K": [771, 572, 374, 175]}, "seebeck_coefficient_by_axis_microvolt_per_K": {"best conducting": {"300 K": [703, 504, 307, 120], "600 K": [761, 562, 364, 165], "900 K": [782, 584, 385, 183]}, "second": {"300 K": [702, 504, 307, 121], "600 K": [756, 558, 359, 159], "900 K": [778, 579, 380, 178]}, "third": {"300 K": [693, 495, 297, 89], "600 K": [729, 531, 332, 126], "900 K": [752, 553, 354, 152]}}, "conductivity_over_relaxation_time_1e18_per_ohm_m_s": {"300 K": [0.0083, 0.083, 0.82, 7.5], "600 K": [0.0069, 0.069, 0.69, 6.4], "900 K": [0.0057, 0.057, 0.57, 5.3]}, "conductivity_over_relaxation_time_by_axis_1e18_per_ohm_m_s": {"best conducting": {"300 K": [0.019, 0.19, 1.9, 17], "600 K": [0.016, 0.16, 1.6, 15], "900 K": [0.013, 0.13, 1.3, 12]}, "second": {"300 K": [0.0052, 0.052, 0.51, 4.7], "600 K": [0.0043, 0.043, 0.43, 3.9], "900 K": [0.0035, 0.035, 0.35, 3.2]}, "third": {"300 K": [0.00057, 0.0057, 0.056, 0.49], "600 K": [0.0004, 0.004, 0.039, 0.33], "900 K": [0.00029, 0.0029, 0.028, 0.24]}}, "fermi_level_below_the_valence_band_top_eV": {"300 K": [-0.15, -0.09, -0.03, 0.05], "600 K": [-0.35, -0.23, -0.11, 0.03], "900 K": [-0.57, -0.39, -0.21, -0.01]}, "conductivity_mass_in_electron_masses": {"300 K": [3.4, 3.4, 3.4, 3.8], "600 K": [4.1, 4.1, 4.1, 4.4], "900 K": [4.9, 4.9, 4.9, 5.3]}, "seebeck_mass_in_electron_masses": {"300 K": [5.0, 5.0, 5.0, 4.5], "600 K": [3.9, 3.9, 3.9, 3.5], "900 K": [3.1, 3.1, 3.1, 2.7]}, "highest_power_factor_over_relaxation_time_1e10_W_per_m_K2_s": {"300 K": 12, "600 K": 17, "900 K": 18}, "doping_at_that_power_factor_per_cm3": {"300 K": 5e+20, "600 K": 8e+20, "900 K": 9e+20}, "seebeck_coefficient_at_that_power_factor_microvolt_per_K": {"300 K": 168, "600 K": 187, "900 K": 196}, "gap_of_these_bands_eV": 1.91}, "ground_state": {"method": "r²SCAN+rVV10", "program": "dft", "energy_above_hull_meV_per_atom": 308, "magnetic_order": "none"}, "notes_on_the_results": {"notes": ["The bands have a gap of 1.91 eV, against a gap of 1.93 eV without spin–orbit coupling.", "Within 0.3 eV of their top, the valence bands have maxima at the zone-boundary point k = (0.5, 0, 0) (one valley) and at the zone-boundary point k = (0.5, 0.5, 0) (one valley, 0.05 eV lower). Here k is in the reciprocal axes of the conventional cell. Valleys with a barrier of under 15 meV between them count as one.", "The values without an axis are for grains of all orientations side by side. In so low a symmetry the axes are the conductivity's principal ones, which are found anew at each doping and temperature. It can conduct under 5% as well along the third as it does at best, so the coefficient there is of little use.", "The remaining notes are on the crystal's structure and ground state.", "Its volume ends 8% smaller than in the measured structure from which it began. The calculation leaves out thermal and zero-point expansion."]}, "run_times": {"this_property": ["r²SCAN single point, 2 runs (32 atoms): 6 s (36 k-points) and 11 s (120 k-points) on 16 vCPUs (AMD EPYC).", "r²SCAN single point with band energies, 2 runs (32 atoms, 36 k-points): 14 s (bands at 59 k-points) and 18 s (bands at 112 k-points) on 16 vCPUs (AMD EPYC).", "r²SCAN+SOC single point with band energies, 2 runs (32 atoms, 36 k-points): 38 s (bands at 61 k-points) and 1.9 min (bands at 209 k-points) on 16 vCPUs (AMD EPYC).", "BoltzTraP2, band interpolation and Boltzmann transport (32 atoms, 5 bands, 238 irreducible k-points): 3 s on 4 vCPUs (Intel Xeon).", "BoltzTraP2, band interpolation and search for valleys (32 atoms, 5 bands, 238 irreducible k-points): 2 s on 4 vCPUs (Intel Xeon).", "Together these used 54 vCPU-minutes."]}}